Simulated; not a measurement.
{"formula": "Rb3CaV2F9", "space_group": "P-3m1", "property": "relaxed structure and formation energy", "method": {"name": "r²SCAN+U (U = 1 eV on V)", "program": "dft", "known_error": "On oxides and halides with a U in our tests, it missed measured formation enthalpies by 0.03 eV per atom and volumes by 1% on average. Its competing phases and elements may have used any of our builds. Put on one zero, their energies agreed within 0.13 meV per atom in nine of ten, but about one magnetic run in fifty ended in another state."}, "notes": ["A learned potential took the relaxation's first steps, and DFT finished it. No distortion of lower symmetry was looked for, except any that an order of spins or orbitals brings, so the crystal may be unstable against one.", "The hull is built from a list of measured and predicted phases of these elements, in the same method. Most of those were relaxed by a learned potential and then loosely by DFT, which in a few left the potential's cell as it was.", "The energies of the metals with a U, and of O₂, F₂ and Cl₂, each have a shift that is fitted to measured formation enthalpies.", "In our tests on fluorides of Cr and Co, the method favoured the metal's higher valence by about 0.2 eV per metal atom, which bears on the energy above the hull.", "A label such as Rb1 counts that element's sites, in the structure's order.", "The formation energy is relative to bcc Rb, fcc Ca, V's fitted energy and F₂'s fitted energy.", "Our list of phases has no other structure of this formula, so none was compared.", "In our tests on five chlorides and bromides, the gap in r²SCAN with a U was up to 1.5 eV too narrow. We have tested no fluoride, whose gap may be several eV too narrow.", "r²SCAN+U can choose the wrong magnetic order, or give one to a crystal that really has none."], "values": {"formation_energy_eV_per_atom": -3.296, "energy_above_hull_meV_per_atom": 1, "band_gap_eV": 2.92, "gap_is_direct": false, "least_direct_gap_eV": 3.01, "density_g_per_cm3": 4.05, "volume_Å3_per_atom": 15.56, "magnetic_order": "antiferromagnetic", "kind_of_order_is_decided_in_this_method": true, "net_moment_μB_per_formula_unit": 0.0, "dimensions_of_bonding": 3, "is_polar": false, "nearest_neighbours_Å": {"V–F": 2.07, "Ca–F": 2.22, "Rb–F": 2.98}, "neighbours": {"Rb1": "12 F (6 at 3.00 and 6 at 3.02 Å) [RbF₁₂ cuboctahedron]", "Rb2": "12 F (3 at 2.98, 6 at 3.02 and 3 at 3.08 Å) [RbF₁₂ cuboctahedron]", "Ca": "6 F at 2.22 Å [CaF₆ octahedron]", "V": "6 F (3 at 2.07 and 3 at 2.11 Å) [VF₆ octahedron]", "F1": "2 V at 2.11 Å (180° apart) and 4 Rb (2 at 2.98 and 2 at 3.02 Å)", "F2": "1 V at 2.07 Å, 1 Ca at 2.22 Å and 4 Rb (1 at 3.00, 2 at 3.02 and 1 at 3.08 Å)"}, "shortest_distances_of_other_pairs_Å": {"Rb–V": 3.61, "Rb–Ca": 3.7}, "lowest_mixture_of_other_formulas": [{"formula": "Rb2CaVF6", "space_group": "Fm-3m", "share_of_atoms": 0.667, "formation_energy_eV_per_atom": -3.409, "structure_is_from": "Alexandria"}, {"formula": "RbVF3", "space_group": "Pm-3m", "share_of_atoms": 0.333, "formation_energy_eV_per_atom": -3.074, "structure_is_from": "the Materials Project"}], "energy_above_that_mixture_meV_per_atom": 1}, "structure": {"cell": {"a": 6.034, "c": 7.403}, "sites": [["Rb", "1a", 0, 0, 0], ["Rb", "2d", "1/3", "2/3", 0.3269], ["Ca", "1b", 0, 0, 0.5], ["V", "2d", "1/3", "2/3", 0.8396], ["F", "3e", 0.5, 0, 0], ["F", "6i", 0.1724, 0.8276, 0.6755]], "relaxed_in": "r²SCAN+U (U = 1 eV on V)", "before_relaxation": {"source": "a calculated one from the Alexandria database", "space_group": "P-3m1", "cell": {"a": 6.145, "c": 7.537}, "sites": [["Rb", "1a", 0, 0, 0], ["Rb", "2d", "1/3", "2/3", 0.3273], ["Ca", "1b", 0, 0, 0.5], ["V", "2d", "1/3", "2/3", 0.8389], ["F", "3e", 0.5, 0, 0], ["F", "6i", 0.1717, 0.8283, 0.6746]]}}, "notes_on_the_results": {"notes": ["Through its 6 F, Ca shares corners with 6 V. Through its 6 F, V shares corners with 3 Ca and 3 V (V–F–V 180°). That count leaves out Rb.", "The relaxed crystal is itself among the listed phases, one from Alexandria.", "Occupations of the d shells' natural orbitals, out of 1 for each spin, with U = 1 eV on V: V, majority 1.00 × 3, 0.11 × 2 and minority 0.09 × 2, 0.04 × 3.", "The band gap is indirect, from L to Γ. The least direct gap lies at Γ."]}, "run_times": {"relaxation_and_ground_state": ["The learned potential PET-OMat, first guess at the structure, which DFT may not use (15 atoms): 8 s on 4 vCPUs (AMD EPYC).", "r²SCAN+U single point, 8 runs (spin-polarised): from 7 s (15 atoms, 36 k-points, light settings) to 27 s (15 atoms, 144 k-points) on 4 vCPUs, summing to 1.7 min.", "r²SCAN+U single point, 4 runs (30 atoms, spin-polarised, light settings): from 4 s to 9 s (both of those: 18 k-points) on 16 vCPUs, summing to 26 s.", "r²SCAN+U relaxation (15 atoms, 36 k-points, spin-polarised, 6 steps): 5 s on 16 vCPUs (AMD EPYC).", "r²SCAN+U single point, 2 runs (15 atoms, 36 k-points, light settings): 7 to 22 s each on 4 vCPUs (Intel Xeon).", "r²SCAN+U single point with band energies, 2 runs (15 atoms, 144 k-points, spin-polarised): 8 s (bands at 16 k-points) and 31 s (bands at 38 k-points) on 16 vCPUs.", "Together these used 28 vCPU-minutes."]}}